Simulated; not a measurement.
{"property": "XPS core-level shifts at a defect", "host": "wurtzite GaN", "formula": "GaN", "space_group": "P6_3mc", "defect": "Ca on a site of Ga next to an interstitial F", "symbol": "Ca_Ga–F_i(-2)", "charge": -2, "series": ["Core-level shifts of Ca in wurtzite GaN", "Core-level shifts of F in wurtzite GaN", "Core-level shifts of the host's atoms around a guest on a site of Ga next to an interstitial F in wurtzite GaN"], "method": "Every value is calculated by DFT, and not measured, in the plane-wave PAW program VASP 6.6.1. The cell has 156 sites, on a lattice from r²SCAN in our DFT code, with one mean-value k-point, a cutoff of 410 eV, a finer grid for the density than usual and the PAW files Ca_sv, F, Ga_d_GW and N. The start is the lowest state of this charge in an earlier search of many sites, shapes and spins, in r²SCAN and HSE06. Its relaxation is in the meta-GGA r²SCAN, as a closed shell. That state's bonds, charges and core levels are used to choose at most three atoms, within 5.5 Å of the defect. On that structure, r²SCAN, the screened hybrid HSE06 and the GGA PBEsol give each one's binding energy as the difference of two total energies (ΔSCF), without and with a whole core hole. Its electron leaves the cell, the valence electrons relax, and the atoms and the other core electrons are held. The hole has no spin, and there is no spin–orbit coupling. Such an energy holds a constant of the PAW file, so only its shift is given, from a reference in the same supercell. Our own code aligns each cell with the perfect one by its far atoms' core levels, and takes out the potential of a charged defect's images, as Kumagai and Oba's point charges (Phys. Rev. B 89, 195205) in the crystal's calculated static permittivity. Bader charges are from critic2, with the smooth valence density summed in the whole density's basins, so they can differ from all-electron ones. The warm-ups start from neutral atoms' density, which in a charged cell draws a harmless warning from VASP's mixer (BRMIX).", "definitions": "A positive shift is to a higher binding energy. It's that between two peaks of one sample, with one Fermi level, in the limit of few defects. A defect that moves the Fermi level also moves all the peaks together, which isn't counted. A charged defect's own potential is counted, with no screening by free carriers or by a nearby defect of the other sign. The initial-state part is from the Kohn–Sham core level in the ground state, and the screening part is the rest, which is negative where the electrons screen the hole better than at the reference. The final state is the one that an SCF with a closed shell reached, and there are no satellites, widths or intensities. Few atoms lie beside a dilute defect, so a shift doesn't show that its peak could be seen. A small v is a vacancy.", "lab_check": "This method missed its lab check, whose mark was a mean miss of 25%. On 36 shifts of a host's atom with one or two known bonds changed, r²SCAN's mean miss was 0.63 eV, or 56% of the measured shifts' mean size (59% in HSE06 and 52% in PBEsol). Of the 34 that were measured at 0.3 eV or more, it gave 33 the right sign and 1 almost no shift, but it gave the smaller shift of Si–H in silicon the wrong sign. All are lines of O, C, Si, Ge or As, so no metal's line was checked, and none was measured at a lone defect in a bulk crystal. They are of the same bond at a surface, at an interface or in a film, where its strain, screening and charge differ. Our shift was too large in 13 of the 14 where our defect was charged (mostly O–H), and too small in 15 of the 22 where it was neutral. On 6 shifts between two forms of a guest, mostly in heavily doped or implanted samples, r²SCAN's mean miss was 2.55 eV (89%), with every sign right. Most of that miss is from two shifts in SiO₂ between forms of opposite charge, which it made about 2.5 times too large.", "known_error": "In our tests in r²SCAN, a cell about twice as large moved 35 shifts at 16 charged defects by a mean 0.02 eV (1.5% of their mean size) and at most 0.08, and 12 shifts at 6 neutral ones by a mean 0.04 eV (6%) and at most 0.15, at a deep defect in silicon. A cutoff of 600 eV with harder PAW files for the light elements moved 20 shifts by a mean 0.01 eV (0.7%). Like atoms' core levels in the perfect cells differ by up to 0.04 eV, and mostly by under 0.01, so a shift of under 0.1 eV means little. Searching 61 defects again, with three times the random moves, found a lower state at 7 of their 183 stable charges (4%).", "notes": ["A list of an atom's neighbours stops at twelve or fourteen, and may skip mere contacts, so more atoms can lie within its range of lengths."], "lines": [{"line": "Ca 2p", "atom": "Ca1", "which": "the defect's own Ca", "neighbours_in_r²SCAN": "1 F at 2.08 Å and 4 N at 2.23 to 2.34 Å", "Bader_charge_in_r²SCAN_e": 1.46, "against": "the line of Ca_Ga(-1) in the same crystal", "shift_eV": {"r²SCAN": -0.4, "HSE06": -0.41, "PBEsol": -0.41}, "agreement_between_methods": "The three methods agree on the sign. They span 0.01 eV, or 2% of their mean size.", "parts_in_r²SCAN_eV": {"initial_state": -0.46, "screening": 0.06}, "alignment_and_images_included_in_r²SCAN_eV": -0.29, "reference_sites_in_r²SCAN": [{"neighbours": "4 N at 2.22 to 2.24 Å", "Bader_charge_e": 1.43}]}, {"line": "F 1s", "atom": "F2", "which": "the defect's own F", "neighbours_in_r²SCAN": "5 Ga at 1.99 to 2.59 Å, 1 Ca at 2.08 Å and 6 N at 2.33 to 2.56 Å", "Bader_charge_in_r²SCAN_e": -0.84, "against": "the line of F_N(+2) in the same crystal", "shift_eV": {"r²SCAN": -4.16, "HSE06": -4.29, "PBEsol": -3.92}, "agreement_between_methods": "The three methods agree on the sign. They span 0.37 eV, or 9% of their mean size.", "parts_in_r²SCAN_eV": {"initial_state": -4.82, "screening": 0.66}, "alignment_and_images_included_in_r²SCAN_eV": -1.26, "reference_sites_in_r²SCAN": [{"neighbours": "4 Ga at 2.19 to 2.28 Å", "Bader_charge_e": -0.83}]}, {"line": "N 1s", "atom": "N6", "which": "the N whose bonds the defect changes most, or one of several such, which is on or near a site of its own, 2.3 Å from the nearest part of the defect", "neighbours_in_r²SCAN": "3 Ga at 1.86 to 1.92 Å and 1 Ca at 2.29 Å", "Bader_charge_in_r²SCAN_e": -1.67, "against": "the line of N in the perfect crystal", "shift_eV": {"r²SCAN": -1.96, "HSE06": -2.0, "PBEsol": -1.91}, "agreement_between_methods": "The three methods agree on the sign. They span 0.09 eV, or 5% of their mean size.", "parts_in_r²SCAN_eV": {"initial_state": -2.11, "screening": 0.15}, "alignment_and_images_included_in_r²SCAN_eV": -0.6, "reference_sites_in_r²SCAN": [{"neighbours": "4 Ga at 1.95 Å", "Bader_charge_e": -1.61}]}], "structure_in_r²SCAN": {"shape": "One Ca lies on a 4-fold site of Ga, with 1 F at 2.08 Å and 4 N at 2.23 to 2.34 Å. One F lies between the sites, with 5 Ga at 1.99 to 2.59 Å, 1 Ca at 2.08 Å and 6 N at 2.33 to 2.56 Å. Those two atoms are 2.08 Å apart.", "largest_force_eV_per_Å": 0.02, "nearest_and_most_shifted_atoms": {"columns": "atom, x, y and z (Å from the defect's middle), Bader charge (e), and initial-state shift (eV; Ca 2p, F 1s, Ga 2p and N 1s) from its own site in the perfect crystal, or for one of the defect's own atoms from its reference", "rows": ["Ca1 -0.818 0.474 -0.430 +1.46 -0.46", "F2 0.819 -0.473 0.430 -0.84 -4.82", "Ga3 0.835 -2.318 -0.325 +1.70 -1.16", "Ga4 2.433 0.431 -0.321 +1.70 -1.15", "N5 -2.668 1.533 -1.094 -1.68 -1.76", "N6 1.090 1.546 -1.113 -1.67 -2.11", "N7 -0.806 -1.715 -1.115 -1.67 -2.08", "N8 0.831 -2.432 1.689 -1.59 -1.07", "N9 2.524 0.485 1.695 -1.59 -1.06", "N10 -0.834 0.473 1.913 -1.64 -1.93", "N11 2.498 -1.444 -1.036 -1.62 -1.14", "Ga12 2.399 -1.395 2.244 +1.62 -0.66", "Ga13 0.835 1.329 2.272 +1.62 -0.85", "Ga14 -0.746 -1.401 2.269 +1.61 -0.85", "N15 -0.771 0.444 -3.523 -1.63 -0.48", "Ga16 -2.415 1.390 -2.958 +1.60 -0.72"]}, "references": {"Ca_Ga(-1)": "One Ca lies on a 4-fold site of Ga, with 4 N at 2.22 to 2.24 Å.", "F_N(+2)": "One F lies on a 4-fold site of N, with 4 Ga at 2.19 to 2.28 Å."}, "primitive_cell_Å": ["3.1839 0.0000 0.0000", "-1.5920 2.7574 0.0000", "0.0000 0.0000 5.1846"], "supercell_matrix": [[3, -1, 1], [-2, -3, 2], [1, -2, -2]], "nearest_image_Å": 12.6}, "run_times": ["r²SCAN relaxation in VASP, with core levels and a triplet's single point, 3 runs (156 to 157 atoms): 1,122 to 2,582 s each on 16 vCPUs (AMD EPYC, Intel Xeon).", "r²SCAN relaxation of the perfect cell in VASP, with core levels (156 atoms): 701 s on 16 vCPUs (AMD EPYC).", "r²SCAN single point in VASP, and its Bader charges in critic2, 4 runs (156 to 157 atoms): 464 to 791 s each on 16 vCPUs (AMD EPYC).", "r²SCAN single points without a core hole and with each, in VASP, from a semilocal warm-up, 4 runs (156 to 157 atoms): 970 to 2,764 s each on 16 vCPUs (AMD EPYC).", "HSE06 single point without a core hole, in VASP, from a semilocal warm-up, 4 runs (156 to 157 atoms): 2,534 to 3,532 s each on 16 vCPUs (AMD EPYC).", "HSE06 single point with a core hole, in VASP, from a semilocal warm-up, 6 runs (156 to 157 atoms): 1,786 to 3,754 s each on 16 vCPUs (AMD EPYC, Intel Xeon).", "PBEsol single points without a core hole and with each, in VASP, from a semilocal warm-up, 4 runs (156 to 157 atoms): 424 to 1,607 s each on 16 vCPUs (AMD EPYC).", "PBEsol single point without a core hole, in VASP, from a semilocal warm-up (156 atoms): 181 s on 16 vCPUs (Intel Xeon)."]}